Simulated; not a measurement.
{"formula": "Y2HfPt4Ga3", "space_group": "P-4m2", "property": "optical response and colour of a metal", "method": {"name": "r²SCAN", "program": "dft", "known_error": "In our tests on 21 metals, its reflectance near 633 nm missed the measured one by 4 percentage points in the median, but by 19 to 28 in copper, TiN and AuAl₂, and in an earlier test by 38 in VN."}, "notes": ["The spectrum is that of independent particles, without local fields or spin–orbit coupling. The free electrons' damping isn't calculated, but taken as 0.1 eV. The transitions between bands are smeared by 0.1 eV, and their lifetimes, which would smooth peaks and dips, are left out.", "A reflectance is a flat surface's at normal incidence, and the colour is that of its mirror reflection in daylight. They and ε are means over polarisations. The film is free-standing and has that mean ε, and the sunlight is AM1.5G. The sphere is far smaller than the wavelength, and a value for a range is a mean over photon energy.", "The lowest plasmon is taken as the first energy at which ε₁ rises through zero with an ε₂ under 2, or under 5 if that zero is sharp. The strongest peak of energy loss can lie far higher. Over 8 eV ε₁ often grazes zero, so the plasmon can be many eV wide, and another zero could have counted. Its energy hasn't been tested against measurement."], "values": {"unscreened_plasma_energy_of_free_electrons_eV": 3.16, "least_unscreened_plasma_energy_over_polarisations_eV": 2.15, "polarisation_of_plasmon_and_onset": "across c", "lowest_plasmon_eV": 14.54, "interband_onset_eV": null, "reflectance_percent": {"450 nm": 43, "550 nm": 49, "633 nm": 49, "650 nm": 50}, "permittivity_at_633_nm": {"ε1": -0.57, "ε2": 15}, "interband_ε2": {"0.5 eV": 72, "0.75 eV": 48, "1 eV": 30, "1.25 eV": 23, "1.5 eV": 21, "2 eV": 14, "3 eV": 9.6, "5 eV": 8.9}, "plasmonic_quality_−ε1/ε2_at_633_nm": 0.04, "colour_CIELAB": {"L*": 75, "a*": -3, "b*": 5, "C*": 6}, "sunlight_absorbed_by_an_opaque_piece_percent": 45, "daylight_through_a_10_nm_film_percent": 30, "width_of_hyperbolic_range_eV": 0.0, "absorption_of_a_small_sphere_in_water_um2_per_um3": {"400 to 700 nm": 20, "700 to 1350 nm": 6.6}, "mean_interband_ε2_from_800_to_2500_nm": 35}, "structure": {"cell": {"a": 4.093, "c": 11.314}, "sites": [["Y", "2g", 0, 0.5, 0.2656], ["Hf", "1a", 0, 0, 0], ["Pt", "1c", 0.5, 0.5, 0.5], ["Pt", "1d", 0, 0, 0.5], ["Pt", "2g", 0, 0.5, 0.849], ["Ga", "1b", 0.5, 0.5, 0], ["Ga", "2g", 0, 0.5, 0.631]], "relaxed_in": "r²SCAN", "starting_structure": "a calculated one from the Alexandria database"}, "ground_state": {"method": "r²SCAN", "program": "dft", "energy_above_hull_meV_per_atom": 93, "magnetic_order": "none"}, "notes_on_the_results": {"notes": ["The free electrons' plasma energy is 3.16 eV (3.6 across c and 2.2 along c). The plasmon is given for light polarised across c, where the crystal conducts best. That polarisation's ε₁ first rises through zero at 1.91 eV, but with an ε₂ of 14 that is too damped to count as a plasmon. The lowest zero that is sharp, or has little loss, is the plasmon at 14.54 eV.", "Up to 8 eV, the mean ε₂ of the transitions between bands has a local peak of 12 at 4.2 eV. For light polarised across c, the ε₂ of the transitions between bands is already over 1 at 0.3 eV, the lowest energy that is looked at, so no onset is given. A clear window, in which it stays under 1 just above the plasmon, is looked for only where the plasmon lies under 5 eV.", "At 633 nm, by axis, ε is 0.51 + 14i across c and −2.7 + 18i along c. Depending on the polarisation, it reflects 47% across c and 55% along c, a contrast of 8 points.", "Between 0.5 and 5 eV, a small sphere of it in water absorbs with its most prominent peak at 3.20 eV, where its cross-section for each volume is 32 μm² per μm³ and ε is 0.51 + 8.0i for the polarisation that absorbs most. By 5 eV that cross-section has risen further, to 50. The sphere's plasmon needs ε₁ near −3.5 and a small ε₂.", "From 4.27 eV to 5.32 eV, ε₁ is negative for one polarisation and positive for another, and that is the widest of several such stretches. But to count as hyperbolic it has to be larger in size than ε₂ in both, and no such range is 0.05 eV wide. Within that stretch it comes nearest at 4.52 eV, where ε is 1.2 + 10i across c and −1.2 + 10i along c."]}, "run_times": {"this_property": ["r²SCAN single point with independent-particle optics (10 atoms, 324 k-points, 162-point k-mesh for the optics, 173 bands, k·p interpolation between the k-points): 3.1 min on 4 vCPUs (Intel Xeon)."]}}